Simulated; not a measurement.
{"formula": "ZrAu2Zn3", "space_group": "P6/mmm", "property": "optical response and colour of a metal", "method": {"name": "r²SCAN", "program": "dft", "known_error": "In our tests on 21 metals, its reflectance near 633 nm missed the measured one by 4 percentage points in the median, but by 19 to 28 in copper, TiN and AuAl₂, and in an earlier test by 38 in VN."}, "notes": ["The spectrum is that of independent particles, without local fields or spin–orbit coupling. The free electrons' damping isn't calculated, but taken as 0.1 eV. The transitions between bands are smeared by 0.1 eV, and their lifetimes, which would smooth peaks and dips, are left out.", "A reflectance is a flat surface's at normal incidence, and the colour is that of its mirror reflection in daylight. They and ε are means over polarisations. The film is free-standing and has that mean ε, and the sunlight is AM1.5G. The sphere is far smaller than the wavelength, and a value for a range is a mean over photon energy. The dip is the lowest clear local minimum from 390 to 750 nm, and its place is only rough.", "r²SCAN puts the filled d bands of Au too high, so any transitions from them begin too low, in a true metal by some tenths of an eV.", "The lowest plasmon is taken as the first energy at which ε₁ rises through zero with an ε₂ under 2, or under 5 if that zero is sharp. The strongest peak of energy loss can lie far higher. Over 8 eV ε₁ often grazes zero, so the plasmon can be many eV wide, and another zero could have counted. Its energy hasn't been tested against measurement."], "values": {"unscreened_plasma_energy_of_free_electrons_eV": 4.47, "least_unscreened_plasma_energy_over_polarisations_eV": 3.63, "polarisation_of_plasmon_and_onset": "along c", "lowest_plasmon_eV": 9.16, "interband_onset_eV": null, "reflectance_percent": {"450 nm": 43, "550 nm": 49, "633 nm": 54, "650 nm": 55}, "permittivity_at_633_nm": {"ε1": -1.8, "ε2": 16}, "dip_in_reflectance": {"wavelength_nm": 450, "reflectance_percent": 42}, "interband_ε2": {"0.5 eV": 37, "0.75 eV": 49, "1 eV": 43, "1.25 eV": 28, "1.5 eV": 24, "2 eV": 16, "3 eV": 16, "5 eV": 8.3}, "plasmonic_quality_−ε1/ε2_at_633_nm": 0.11, "colour_CIELAB": {"L*": 76, "a*": -1, "b*": 6, "C*": 6}, "sunlight_absorbed_by_an_opaque_piece_percent": 42, "daylight_through_a_10_nm_film_percent": 27, "width_of_hyperbolic_range_eV": 0.0, "absorption_of_a_small_sphere_in_water_um2_per_um3": {"400 to 700 nm": 16, "700 to 1350 nm": 5.5}, "mean_interband_ε2_from_800_to_2500_nm": 37}, "structure": {"cell": {"a": 5.136, "c": 4.42}, "sites": [["Zr", "1a", 0, 0, 0], ["Au", "2c", "1/3", "2/3", 0], ["Zn", "3g", 0.5, 0, 0.5]], "relaxed_in": "r²SCAN", "starting_structure": "a calculated one from the Alexandria database"}, "ground_state": {"method": "r²SCAN", "program": "dft", "energy_above_hull_meV_per_atom": 35, "magnetic_order": "none"}, "notes_on_the_results": {"notes": ["The free electrons' plasma energy is 4.47 eV (3.6 across c and 5.8 along c). The plasmon is given for light polarised along c, where the crystal conducts best. That polarisation's ε₁ first rises through zero at 1.45 eV, but with an ε₂ of 17 that is too damped to count as a plasmon. The lowest zero that is sharp, or has little loss, is the plasmon at 9.16 eV.", "Up to 8 eV, the mean ε₂ of the transitions between bands has local peaks of 52 at 0.8 eV and 16 at 3.1 eV. For light polarised along c, the ε₂ of the transitions between bands is already over 1 at 0.3 eV, the lowest energy that is looked at, so no onset is given. A clear window, in which it stays under 1 just above the plasmon, is looked for only where the plasmon lies under 5 eV.", "At 633 nm, by axis, ε is −5.2 + 16i across c and 5.1 + 16i along c. Depending on the polarisation, it reflects 58% across c and 46% along c, a contrast of 11 points by the unrounded values.", "The absorption of a small sphere of it in water has no strong, clear peak between 0.5 and 5 eV, but rises to 61 μm² per μm³ by 5 eV. The sphere's plasmon needs ε₁ near −3.5 and a small ε₂.", "From 1.45 eV to 2.19 eV, ε₁ is negative for one polarisation and positive for another, and that is the widest of several such stretches. But to count as hyperbolic it has to be larger in size than ε₂ in both, and no such range is 0.05 eV wide. Within that stretch it comes nearest at 1.96 eV, where ε is −5.2 + 16i across c and 5.1 + 16i along c."]}, "run_times": {"this_property": ["r²SCAN single point with independent-particle optics (6 atoms, 810 k-points, 80 bands, k·p interpolation between the k-points): 42 s on 4 vCPUs (AMD EPYC)."]}}